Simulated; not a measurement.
{"formula": "MnWO4", "space_group": "P2/c", "property": "magnetic ordering temperature, exchange couplings and magnons", "method": {"name": "r²SCAN+U (U = 1.7 eV on Mn and 3 eV on W) fit to collinear orders' energies, with a classical Monte Carlo", "program": "The DFT code and UppASD 6.0.2", "known_error": "On oxides and fluorides with a U it was mostly too low, and came within a quarter of the measured ordering temperature for 7 of 9 in our first test but only 1 of 11 in a second, where it gave 0.1 to 2 times the measured one, and it was far too high for a ferromagnetic iodide."}, "notes": ["The couplings are from the energies of collinear orders, with the relaxed crystal held. 21 runs were made, in cells of up to 24 atoms. The k-meshes have 32 to 72 points.", "The Curie–Weiss temperature is much rougher than an ordering temperature, and can have the wrong sign where couplings compete.", "With the same couplings, quantum spins S would have mean-field and Curie–Weiss temperatures (S + 1)/S times as large as these classical ones.", "With a U the couplings and magnons may still be too strong. Classical spins order too low, which can hide that in the temperature.", "The values leave out spin–orbit coupling.", "The remaining notes are on the crystal's structure and ground state.", "In our tests on oxides of divalent Mn or Ni, the gap in r²SCAN with a U was mostly too narrow, by up to 1.8 eV.", "r²SCAN+U can choose the wrong magnetic order, or give one to a crystal that really has none."], "caution": "Some of these results are doubtful; see the notes after them.", "structure": {"cell": {"a": 4.824, "b": 5.771, "c": 5, "beta": 91.1}, "sites": [["Mn", "2e", 0, 0.1816, 0.25], ["W", "2f", 0.5, 0.6799, 0.25], ["O", "4g", 0.2483, 0.1263, 0.6048], ["O", "4g", 0.2898, 0.3969, 0.0578]], "relaxed_in": "r²SCAN+U (U = 1.7 eV on Mn and 3 eV on W)", "starting_structure": "a measured one from the Crystallography Open Database"}, "values": {"neel_temperature_K": null}, "measured": ["The measured magnetic order is antiferromagnetic, in a collinear up-up-down-down pattern, at low temperature (quoted by Meddar et al., arXiv:1012.0251, 2010).", "The measured Néel temperature is 13.5 K, by neutron diffraction (Lautenschlager et al., Physical Review B, 1993).", "The measured Weiss temperature is about −71 K, from the susceptibility above 150 K, on a powder (Meddar et al., arXiv:1012.0251, 2010).", "The measured Weiss temperature is −78 K, along a, from the magnetic susceptibility, on a single crystal (Taniguchi et al., arXiv:cond-mat/0607481, 2006). In this crystal's measurements the axes have been renamed where needed, so that a, b and c should be those of about 4.83, 5.76 and 5.00 Å. The papers and the calculated cell may name them otherwise.", "A real order can be non-collinear, or repeat over a longer distance than any of the few arrangements that are calculated.", "A measured Weiss temperature is the intercept of a fit, and depends on the range that is fitted and on the crystal field as well as on the exchange."], "ground_state": {"method": "r²SCAN+U", "program": "dft", "energy_above_hull_meV_per_atom": 0, "magnetic_order": "antiferromagnetic"}, "notes_on_the_results": {"notes": ["The fit is too poor for any of the figures below to be given as a value. Such a misfit comes from couplings of more than two spins, from orbitals that are filled differently in different orders, or from longer couplings than could be fitted.", "They are fitted to E = −Σ J e·e over pairs of unit vectors, so a positive J favours parallel spins. There are 7 couplings, out to 6.5 Å, which take in those of longer bonds. Of the couplings, 3 are too small to tell from none, and taken as none. The fit has no separate term for one bond within that reach. The fit misses the energies by 0.36 meV per spin, where those energies span 5.9 meV per spin. The spins are Mn 5.0 μB, by the orders' net moments.", "The chief couplings in meV, each with the first atom's number of such neighbours and how their spins lie: Mn–Mn −0.64 (2 at 4.82 Å, opposed), −0.73 (2 at 5.00 Å, parallel), −1.28 (2 at 5.78 Å, opposed), −0.83 (2 at 6.52 Å, opposed).", "All of one atom's couplings add up to: Mn +4.01 meV. In such a sum each counts as positive where it favours this order. In the model, parallel spins lie 5.5 meV per spin above this order, with the structure held.", "Cooled in UppASD, the model ends in a spiral or canted state, 0.98 meV per spin below this order. That gain is 32.8% of the cooled state's energy. In that state the Mn–Mn pairs at 4.82 Å that are opposed in this order have a mean cosine of −0.50, and the Mn–Mn pairs at 5.00 Å that are parallel in this order have a mean cosine of −0.94.", "In a classical Monte Carlo (UppASD) the cooled state orders at 16 K, against 23 K in mean field. That state isn't the collinear order that was calculated. The Curie–Weiss temperature is −27 K.", "The remaining notes are on the crystal's structure and ground state.", "One compound that might be among its lowest competing phases, W₂₅O₇₃ (from the Materials Project, space group P2/c, with 196 atoms in its primitive cell), went uncalculated, so the energy above the hull may be too low."]}, "run_times": {"this_property": ["r²SCAN+U single point, 17 runs (spin-polarised): from 14 s (12 atoms, 72 k-points) to 79 s (24 atoms, 32 k-points) on 4 vCPUs (AMD EPYC), summing to 8.7 min.", "r²SCAN+U single point, 4 runs (24 atoms, spin-polarised): from 8 s to 15 s (both of those: 36 k-points) on 16 vCPUs (AMD EPYC), summing to 49 s.", "UppASD, classical Heisenberg Monte Carlo temperature scan with the model's ground state (4 spins and 16 couplings per cell, supercells of some thousands of spins): 24 s on 16 vCPUs (AMD EPYC).", "Together these used 54 vCPU-minutes."]}}